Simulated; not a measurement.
{"series": "Capture at the levels of Ti_Mg in rock-salt MgO", "what_changes": "the charge", "about": "These values are gathered from the members' own records, and the series may have further members that aren't given here. A pair of members is compared in the methods that have both. The methods disagree on it if two put it in opposite orders, each by more than any stated margin, and it's otherwise too close to tell if one is within that margin. Signs are counted likewise. A percentage is null where the mean size is within the margin. Agreement between methods doesn't show that they're right.", "quantities": [{"quantity": "the level above the valence band, in eV", "methods_and_checks": ["DFT, in supercells of 120 to 224 sites, with the screened hybrid HSE06, r²SCAN with 1/ε∞ of exact exchange (DD-r²SCAN), the middle-range hybrid HISS and plain r²SCAN. Each has its own band edges and its own curves, along the line between the two charges' minima. A small v is a vacancy. HSE06's levels passed their lab check, missing 55 measured ones, mostly in Si, Ge and GaN, by 0.13 eV on average (10% of the gap), while HISS's and r²SCAN's failed it. HSE06's differences within a host missed by 0.14 eV, nearly their own mean size, its only three in oxides were about 0.4 eV too shallow, and no gate oxide or silicon nitride was checked."], "members": [{"member": "(+2/+1)", "note": "Its own record has further notes.", "HSE06": 3.07, "DD-r²SCAN": 3.81, "HISS": 3.29, "r²SCAN": 2.59}, {"member": "(+1/0)", "note": "Its own record has further notes.", "HSE06": 4.95, "DD-r²SCAN": 5.89, "HISS": 5.45, "r²SCAN": 4.22}], "agreement": {"margin": 0.03, "all methods": {"on_each_member's_sign": {"disagree": 0}, "on_each_pair's_order": {"disagree": 0}}, "DD-r²SCAN against HSE06": {"on_each_member's_sign": {"disagree": 0}, "on_each_pair's_order": {"disagree": 0}, "mean_difference": 0.84, "mean_absolute_difference_as_percent_of_the_mean_size": 20.9, "mean_absolute_difference_in_changes_between_members_as_percent_of_their_mean_size": 10.6}, "HISS against HSE06": {"on_each_member's_sign": {"disagree": 0}, "on_each_pair's_order": {"disagree": 0}, "mean_difference": 0.36, "mean_absolute_difference_as_percent_of_the_mean_size": 9.0, "mean_absolute_difference_in_changes_between_members_as_percent_of_their_mean_size": 14.9}, "r²SCAN against HSE06": {"on_each_member's_sign": {"disagree": 0}, "on_each_pair's_order": {"disagree": 0}, "mean_difference": -0.605, "mean_absolute_difference_as_percent_of_the_mean_size": 15.1, "mean_absolute_difference_in_changes_between_members_as_percent_of_their_mean_size": 13.3}}}, {"quantity": "the mean of the two charges' relaxation energies, in eV", "methods_and_checks": ["DFT, in supercells of 120 to 224 sites, with the screened hybrid HSE06, r²SCAN with 1/ε∞ of exact exchange (DD-r²SCAN), the middle-range hybrid HISS and plain r²SCAN. Each has its own band edges and its own curves, along the line between the two charges' minima. A small v is a vacancy. These missed their lab check: 20 in HSE06, mostly in GaN, were too large by 0.17 eV on average (53% of their mean), as an offset and not a factor, though changes within a host were good to 28%."], "members": [{"member": "(+2/+1)", "note": "Its own record has further notes.", "HSE06": 1.3, "DD-r²SCAN": 1.4, "HISS": 1.4, "r²SCAN": 1.22}, {"member": "(+1/0)", "note": "Its own record has further notes.", "HSE06": 1.31, "DD-r²SCAN": 1.39, "HISS": 1.39, "r²SCAN": 1.25}], "agreement": {"margin": 0.03, "all methods": {"on_each_member's_sign": {"disagree": 0}, "on_each_pair's_order": {"agree": 0, "disagree": 0}}, "DD-r²SCAN against HSE06": {"on_each_member's_sign": {"disagree": 0}, "on_each_pair's_order": {"agree": 0, "disagree": 0}, "mean_difference": 0.09, "mean_absolute_difference_as_percent_of_the_mean_size": 6.9, "mean_absolute_difference_in_changes_between_members_as_percent_of_their_mean_size": null}, "HISS against HSE06": {"on_each_member's_sign": {"disagree": 0}, "on_each_pair's_order": {"agree": 0, "disagree": 0}, "mean_difference": 0.09, "mean_absolute_difference_as_percent_of_the_mean_size": 6.9, "mean_absolute_difference_in_changes_between_members_as_percent_of_their_mean_size": null}, "r²SCAN against HSE06": {"on_each_member's_sign": {"disagree": 0}, "on_each_pair's_order": {"agree": 0, "disagree": 0}, "mean_difference": -0.07, "mean_absolute_difference_as_percent_of_the_mean_size": 5.4, "mean_absolute_difference_in_changes_between_members_as_percent_of_their_mean_size": null}}}, {"quantity": "the classical barrier to capturing an electron, in eV, where the level is in the gap and the curves give one under 2.5", "methods_and_checks": ["DFT, in supercells of 120 to 224 sites, with the screened hybrid HSE06, r²SCAN with 1/ε∞ of exact exchange (DD-r²SCAN), the middle-range hybrid HISS and plain r²SCAN. Each has its own band edges and its own curves, along the line between the two charges' minima. A small v is a vacancy. These missed their lab check: half of 16 in HSE06 were 0.12 to 2.3 eV where the measured activation energy is under 0.09, so a high one doesn't show that the real capture is slow."], "members": [{"member": "(+2/+1)", "note": "Its own record has further notes. HSE06's, DD-r²SCAN's, HISS's and r²SCAN's rest on an extended curve."}, {"member": "(+1/0)", "note": "Its own record has further notes. HSE06's, DD-r²SCAN's, HISS's and r²SCAN's rest on an extended curve.", "HSE06": 0.01, "r²SCAN": 0.01}]}, {"quantity": "the classical barrier to capturing a hole, in eV, where the level is in the gap and the curves give one under 2.5", "methods_and_checks": ["DFT, in supercells of 120 to 224 sites, with the screened hybrid HSE06, r²SCAN with 1/ε∞ of exact exchange (DD-r²SCAN), the middle-range hybrid HISS and plain r²SCAN. Each has its own band edges and its own curves, along the line between the two charges' minima. A small v is a vacancy. These missed their lab check: half of 16 in HSE06 were 0.12 to 2.3 eV where the measured activation energy is under 0.09, so a high one doesn't show that the real capture is slow."], "members": [{"member": "(+2/+1)", "note": "Its own record has further notes."}, {"member": "(+1/0)", "note": "Its own record has further notes. HSE06's is over 2.5. r²SCAN's rests on an extended curve."}]}]}